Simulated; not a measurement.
{"formula": "AgZn14Ga", "space_group": "Amm2", "property": "orbital make-up of the electronic states", "method": {"name": "r²SCAN, with Löwdin's projections of the states", "program": "our DFT code", "known_error": "In our tests on 61 crystals, our DFT code and VASP agreed within 0.05 eV on a centre and 1 point on a share nine times in ten, but another choice of orbitals often changes a share by 10 to 60% of itself, and typically moves a centre by 0.1 eV, or by 0.3 for an early metal's d and 0.7 for a metal's p."}, "notes": ["Our DFT code projects the states on free atoms' orbitals, made orthogonal by Löwdin's method, and our own script averages over energy, so counts and shares are approximate.", "A shell's centre is the mean energy of the middle 80% of its filled states, over all its element's atoms, and its marks are the means around their 10% and 90% points. Its count includes its share of the bonds, so a formally empty shell has one too.", "In our tests against measurement (in arXiv:1505.05245 and arXiv:2007.11150), r²SCAN put the d states of Zn and Cd 1.6 to 3.2 eV too high.", "Energies are from the Fermi level, and states are counted down to −12 eV, or −17 for Zn 3d, Ga 4s and Ga 4p. A shell may have gaps between its marks, so its centre is a mean and needn't be a level. Weight in a distant band can pull a mark far out, and the centre too.", "Densities of states are of both spins, and are converged to about 5%, except beside narrow peaks and in dips. Those at the Fermi level are averaged over about 0.1 eV, so beside a steep edge they take in its tail."], "caution": "Some of these results are doubtful; see the notes after them.", "structure": {"cell": {"a": 10.046, "b": 5.238, "c": 9.082}, "sites": [["Ag", "2a", 0, 0, 0], ["Zn", "2b", 0.5, 0, 0.1632], ["Zn", "2b", 0.5, 0, 0.6639], ["Zn", "4c", 0.2518, 0, 0.83], ["Zn", "4c", 0.2605, 0, 0.3302], ["Zn", "4d", 0, 0.2509, 0.2496], ["Zn", "4e", 0.5, 0.2488, 0.9135], ["Zn", "8f", 0.2575, 0.2499, 0.5805], ["Ga", "2a", 0, 0, 0.499]], "relaxed_in": "r²SCAN", "starting_structure": "a calculated one from the Alexandria database"}, "values": {"filled_shells": {"Ag 4d": {"electrons_per_atom": 9.8, "centre_eV": -5.77, "lower_mark_eV": -7.2, "upper_mark_eV": -4.6}, "Zn 3d": {"electrons_per_atom": 10.0, "centre_eV": -7.9, "lower_mark_eV": -8.6, "upper_mark_eV": -7.3}, "Ga 4s": {"electrons_per_atom": 1.6, "centre_eV": -6.96, "lower_mark_eV": -10.0, "upper_mark_eV": -2.2}, "Ga 4p": {"electrons_per_atom": 3.3, "centre_eV": -3.98, "lower_mark_eV": -8.2, "upper_mark_eV": -0.8}}, "states_at_the_fermi_level_per_eV_per_atom": 0.21, "mean_states_per_eV_per_atom_in_ranges_from_the_fermi_level": {"−1.5 to 0 eV": 0.26, "−0.3 to 0 eV": 0.22, "0 to 0.3 eV": 0.19, "0 to 1.5 eV": 0.26}, "shares_at_the_fermi_level_percent": {"Ga 4p": 10, "Zn 3d": 2, "Ga 4s": 2, "Ag 4d": 1, "the rest": 85}, "states_at_the_fermi_level_per_eV_per_atom_of_its_element": {"Ag 4d": 0.042, "Zn 3d": 0.005, "Ga 4s": 0.051, "Ga 4p": 0.35}}, "ground_state": {"method": "r²SCAN", "program": "our DFT code", "energy_above_hull_meV_per_atom": 33, "magnetic_order": "none"}, "notes_on_the_results": {"notes": ["Within 1.5 eV of the Fermi level the density of states, per eV and atom and averaged over about 0.1 eV, is highest (0.32) at +0.95 eV. Within 1.5 eV of the Fermi level it is lowest (0.19) at +0.25 eV.", "The rest of the states lies in shells that aren't named, such as most elements' outer s, or in no orbital, as between the atoms. At the Fermi level it is so large that the named shells are a poor description. Most metals' empty p shells aren't projected on, so their neighbours' counts and shares take in part of that weight.", "The remaining notes are on the crystal's structure and ground state.", "The crystal's relaxation moved far from the starting structure."]}, "run_times": {"this_property": ["Our DFT code, r²SCAN single point with density of states (16 atoms, 256 k-points, 1,575-point k-mesh for the density of states): 2.3 min on 16 vCPUs (Intel Xeon)."]}}